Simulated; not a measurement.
{"what": "Modifying a surface, as before an etch: N replaced by 3 Cl, on bare NbN(100)", "coverage": "1 exchange in the cell, which is 1.3 per nm², or 1/8 for each (1×1) cell of the unreconstructed face", "series": "The coverage changes, through 1, 2 and 4 in the cell.", "method": "Plane-wave PAW DFT in our DFT code, with a smooth cutoff centred on 570 eV, a shifted 4×4 mesh, a dipole correction, and Gaussian smearing of 0.2 eV, extrapolated to zero. Slabs and gases were relaxed in r²SCAN+rVV10. RPBE and rev-vdW-DF2 are single points on the r²SCAN+rVV10 structures and lattice, and of those only rev-vdW-DF2 has dispersion. The cell keeps the untreated lattice, so a modified layer can be strained. Energies have no zero-point, thermal or spin–orbit terms, and none is a barrier. Each slab's energy had a search for lower electronic states, spin-polarised ones included. Each gas is the lowest of a few shapes, in each functional's own lowest spin, which needn't be the measured ground state.", "starting_surface": "Nb₃₂N₃₂, over 77.5 Å². The slab was cut from the bulk crystal, with 4 atomic layers. The lowest 2 are held at the bulk's places.", "search": "Basin hopping with short anneals, on the learned potentials PET-MAD-XS and PET-MAD-S (1.6), which have no spin, tried 5,359 structures, with the added atoms on the surface, in its bonds and beneath it. The lowest structures with other added elements were also tried here, first on a learned potential. The structure shown was missed by this coverage's own search, and made from the lowest with another element in the added one's place. The surface's own atoms could move, but none was added or lost beyond the exchange, which fixes only the net composition. A structure didn't count if a molecule had come off, if two like added atoms had bonded, if one lay among the held atoms, or if it stood over 6 Å above the starting top. DFT calculated 17 of them and relaxed 8, with PET-MAD-S choosing the optimiser's steps. DFT ranked them without spin, apart from the few that had a search for lower states. The lowest in this cell needn't be the real surface's form, nor one that it can reach.", "known_errors": "This surface's values haven't been checked against measurements. On elemental metals, r²SCAN+rVV10 overbound 14 measured adatoms by a mean 12% of their bonds (0.41 eV), and RPBE erred by 5%. Against nine measured enthalpies of reactions among main-group gases, the bare electronic energies were off by a mean 2% (0.16 eV) in r²SCAN+rVV10, 8% in RPBE, 5% in rev-vdW-DF2 and 2% in HSE06. Against four of tungsten's fluorides, which also lack spin–orbit coupling, r²SCAN+rVV10 overbound by a mean 7% (0.9 eV). Removal energies haven't been checked against measurements, and aren't etch rates. They can jump by several eV between coverages, with how well the hole heals. Of about 1,600 whose remaining atoms another calculation also reached, a fifth were over 10% lower with the rest in its lowest known form. RPBE's removal energies can be far below the others'. In one test each on Si, TiN and HfO₂, relaxing the slabs in RPBE at its own volume raised them by 1, 5 and 19% (up to 0.65 eV), which closed under a fifth of that difference. A second search, twice as hard and from another seed, ended over 0.05 eV a cell above or below the first in 3 of 78 plain overlayers, and in 33 of 76 rebuilt layers. Those 33 differed by a median 3% of the mean reaction energy (0.04 eV), and four by over 10%. On the same structures and one k-point, VASP differed from our DFT code by a mean 0.7% in both 173 reaction energies (0.01 eV) and 100 removal energies (0.03 eV).", "lowest_structure_in_r²SCAN+rVV10": "The added atoms lie on the surface, and break none of its back bonds.", "reaction_energies_eV (negative is downhill)": [{"reaction": "N(surface) + 3 HCl(g) → 3 Cl(surface) + NH₃(g)", "mean_from_the_starting_surface": {"r²SCAN+rVV10": -4.3, "RPBE": -3.09, "rev-vdW-DF2": -3.51}, "methods_on_its_sign": "they agree"}, {"reaction": "N(surface) + 3/2 Cl₂(g) → 3 Cl(surface) + 1/2 N₂(g)", "mean_from_the_starting_surface": {"r²SCAN+rVV10": -6.18, "RPBE": -5.0, "rev-vdW-DF2": -5.25}, "methods_on_its_sign": "they agree"}], "taking_off_an_atom": {"about": "The energy to take one atom of the surface into the gas, alone or with ligands from within 5 Å. PET-MAD-S ranked up to 12 unlike atoms that have enough within that reach, mostly with only their own and the nearest others, and DFT relaxed what the easiest of those left behind. That had no further search, so each value is an upper bound on its reaction's energy in this cell. A lone atom was taken from a modified site. Bonds and moves are net changes, since a like atom can drop into the hole. Only these products were tried.", "from_this_surface": [{"leaves_as": "NbCl(g)", "its_unpaired_electrons_in_r²SCAN+rVV10": 4, "energy_eV": {"r²SCAN+rVV10": 7.89, "RPBE": 6.51, "rev-vdW-DF2": 8.3}, "methods_on_the_sign": "they agree", "bonds_cut": {"Nb–N": 5}, "its_ligands": "It had 1 of its 1 ligand already.", "atoms_tried": 8, "largest_move_of_the_rest_Å": 0.31}], "from_the_starting_surface": [{"leaves_as": "Nb(g)", "its_unpaired_electrons_in_r²SCAN+rVV10": 5, "energy_eV": {"r²SCAN+rVV10": 8.64, "RPBE": 7.92, "rev-vdW-DF2": 9.38}, "methods_on_the_sign": "they agree", "bonds_cut": {"Nb–N": 5}, "atoms_tried": 1, "largest_move_of_the_rest_Å": 0.2}]}, "the_modified_layer": {"about": "All in r²SCAN+rVV10, as means over each group. For the surface's own atoms, two numbers are the values before and after the modification. Bonds are judged by distance. A back bond joins two of the starting surface's atoms, other than H and terminal groups, and counts as broken once it's 25% longer or another atom has gone into it. ICOHP (more negative for a stronger covalent bond, and not a bond energy) and the bond order ICOBI come from our DFT code's own, still provisional projection, and compare only between bonds of the same elements. Bader's charges are left out where their basins are in doubt. Löwdin's depend on the projection, and show only trends.", "added_atoms": [{"atoms": "3 Cl, bonded to 1 Nb", "height_over_those_Å": 2.35, "Bader_charge_e": -0.6, "Löwdin_charge_e": -0.33, "Cl–Nb": {"length_Å": 2.37, "ICOHP_eV": -4.65, "ICOBI": 0.79}}], "lowest_and_highest_added_atom_over_the_starting_top_Å": [2.24, 2.28], "mean_distance_to_the_nearest_like_added_atom_Å": {"Cl": 3.42}, "the_surface's_atoms": [{"atoms": "3 Nb, bonded to 1 Cl of the added atoms", "rise_Å": 0.22, "Bader_charge_e": [1.81, 2.0], "change_of_Löwdin_charge_e": 0.07, "back_bonds_an_atom": {"before": 5.0, "kept": 5.0}, "kept_back_bonds": {"to": "N", "length_Å": [2.19, 2.239], "ICOHP_eV": [-3.76, -3.29], "ICOBI": [0.57, 0.48]}}], "broken_back_bonds_in_the_cell": 0}, "levels_eV": {"work_function_before_and_after": {"r²SCAN+rVV10": [3.18, 5.55], "RPBE": [3.0, 5.34], "rev-vdW-DF2": [3.56, 5.68]}, "its_change": {"r²SCAN+rVV10": 2.37, "RPBE": 2.34, "rev-vdW-DF2": 2.13}}, "other_structures": {"others_that_r²SCAN+rVV10_relaxed_to_within_0.01_to_0.2_eV_a_cell": 0, "some_with_other_sites_or_bonds (which needn't be the next lowest)": [{"r²SCAN+rVV10_energy_above_this_one_eV_a_cell": 0.28, "added_atoms": "2 Cl bonded to 1 Nb; 1 Cl bonded to 2 Nb. Broken bonds of the surface's own: 0."}, {"r²SCAN+rVV10_energy_above_this_one_eV_a_cell": 1.53, "added_atoms": "2 Cl bonded to 1 Nb; 1 Cl bonded to 2 Nb. Broken bonds of the surface's own: 3."}]}, "structure": {"about": "Relaxed in r²SCAN+rVV10, in Cartesian Å, and without its 32 deepest atoms.", "cell": [[8.805, 0.0, 0.0], [0.0, 8.805, 0.0], [0.0, 0.0, 26.0]], "added": ["Cl 4.31 4.37 11.04", "Cl 2.12 6.97 11.03", "Cl 6.74 1.92 11.00"], "others": ["N 6.65 4.45 8.87", "N 8.71 6.57 8.86", "Nb 4.49 4.37 8.69", "Nb 2.03 6.66 8.67", "Nb 6.53 2.31 8.66", "N 2.16 4.45 8.65", "N 4.37 2.19 8.65", "N 0.02 2.22 8.58", "N 2.20 0.07 8.58", "N 4.42 6.61 8.56", "N 6.60 8.77 8.54", "Nb 6.64 6.55 8.50", "Nb 8.76 4.43 8.49", "Nb 0.03 8.71 8.48", "Nb 4.39 8.80 8.46", "Nb 2.21 2.29 8.44", "Nb 6.50 4.35 6.61", "Nb 0.06 6.70 6.59", "Nb 2.09 4.30 6.48", "N 4.33 4.39 6.44", "N 6.62 6.59 6.44", "Nb 0.10 2.37 6.44", "N 0.01 0.09 6.44", "N 6.67 2.19 6.44", "Nb 4.44 2.05 6.44", "N 2.21 6.54 6.42", "Nb 4.38 6.74 6.42", "N 8.68 4.55 6.41", "Nb 2.37 8.76 6.41", "Nb 6.44 0.02 6.41", "N 2.27 2.11 6.37"]}, "run_times": ["r²SCAN+rVV10 relaxation of the starting surface in our DFT code, with other functionals' single points (64 atoms): 2,398 s on 16 vCPUs (Intel Xeon).", "r²SCAN+rVV10 relaxations of a gas in our DFT code, with other functionals' single points, 6 runs (1 to 4 atoms): 56 to 2,708 s each on 8 vCPUs (AMD EPYC, AMD EPYC 9755).", "relaxations with the treatment undone, on the learned potential PET-MAD-S (1.6): 51 s on 32 vCPUs (Intel Xeon 6975P-C).", "r²SCAN+rVV10 relaxations of the surfaces that products leave behind, in our DFT code, with other functionals' single points, 2 runs (63 to 64 atoms): 1,122 to 1,559 s each on 32 vCPUs (Intel Xeon 6975P-C).", "basin hopping on the learned potentials PET-MAD-XS and PET-MAD-S (1.6), 2 runs (66 atoms): 579 to 761 s each on 16 vCPUs (AMD EPYC, Intel Xeon).", "r²SCAN+rVV10 relaxations of a coverage's candidates in our DFT code, with other functionals' single points, 2 runs (66 atoms): 968 to 4,124 s each on 32 vCPUs (AMD EPYC 9755, Intel Xeon 6975P-C).", "relaxations with a learned potential, and not DFT (66 atoms): 2 s on one shared H100.", "a look for atoms to remove, on the learned potential PET-MAD-S (1.6): 28 s on 32 vCPUs (AMD EPYC 9755)."]}